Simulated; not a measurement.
{"formula": "Co5SbO8", "space_group": "C2/c", "property": "Bader charges", "method": {"name": "r²SCAN+U (U = 2.3 eV on Co), with Bader's analysis of the density", "program": "our DFT code", "known_error": "In our tests on over 100 crystals, our DFT code's and VASP's mean charges of an element differed by 0.01 e in the median, and by about 0.3 e at most, in perchlorates, where our DFT code's match a calculation with all the electrons."}, "notes": ["Sites are numbered by element in the order of the structure's list, and are given only where an element's atoms differ by 0.05 e or more.", "A Bader charge is not an oxidation state: in a salt it's usually smaller, and in an alloy it also counts how the atoms share the space.", "Our own script averages the atoms' charges, and gives any maximum of the density on a bond between two like atoms of a non-metal or metalloid to those atoms.", "The values leave out spin–orbit coupling.", "The remaining notes are on the crystal's structure and ground state.", "In our tests on oxides, the gap in r²SCAN with a U missed measured ones by 0.5 eV on average, and was about as often too wide as too narrow.", "r²SCAN+U can choose the wrong magnetic order, or give one to a crystal that really has none."], "structure": {"cell": {"a": 10.343, "b": 5.952, "c": 10.682, "beta": 108.98}, "sites": [["Co", "4a", 0, 0, 0], ["Co", "4b", 0, 0.5, 0], ["Co", "4c", 0.25, 0.25, 0], ["Co", "8f", 0.1812, 0.2502, 0.298], ["Sb", "4e", 0, 0.7499, 0.25], ["O", "8f", 0.1124, 0.2344, 0.1038], ["O", "8f", 0.1146, 0.0181, 0.8719], ["O", "8f", 0.1138, 0.2446, 0.6302], ["O", "8f", 0.1163, 0.4786, 0.8694]], "relaxed_in": "r²SCAN+U (U = 2.3 eV on Co)", "starting_structure": "a calculated one from the Materials Project"}, "values": {"mean_charges_e": {"Co": 1.45, "Sb": 3.01, "O": -1.28}, "charges_of_unlike_sites_e": {"Co1": 1.71, "Co2": 1.39, "Co3": 1.39, "Co4": 1.38, "O1": -1.25, "O2": -1.29, "O3": -1.29, "O4": -1.3}, "mean_basin_volumes_Å3": {"Co": 9.7, "Sb": 8.8, "O": 12.2}}, "ground_state": {"method": "r²SCAN+U", "program": "our DFT code", "energy_above_hull_meV_per_atom": 16, "magnetic_order": "ferrimagnetic", "kind_of_order_is_decided_in_this_method": false}, "run_times": {"this_property": ["Our DFT code, r²SCAN+U single point with Bader charges (28 atoms, 120 k-points, spin-polarised): 52 s on 16 vCPUs (AMD EPYC)."]}}